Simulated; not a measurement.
{"formula": "BiMn2O2(PO4)", "space_group": "Pnma", "property": "shifts of the vibrations at Γ with pressure", "method": {"name": "harmonic modes at Γ, from force constants by displacements in r²SCAN+U, in cells with 2% less and more volume, with the shape and atoms relaxed, in the same magnetic order", "program": "The DFT code, with our own scripts for the modes and their slopes", "known_error": "We haven't tested a magnet's slopes against measurement, but in 14 insulators without moments, half of 62 measured slopes, all under 10 cm⁻¹ per GPa, were met within 0.4."}, "notes": ["A Grüneisen parameter is −d ln ν/d ln V, and a slope is that times the frequency over the bulk modulus, both at zero pressure and 0 K.", "Under 50 cm⁻¹ neither a Grüneisen parameter nor a slope counts as a value, since a small error in the forces can change them much.", "In our tests, two codes' Grüneisen parameters differed by up to 0.15 for lines above 170 cm⁻¹, and mostly by up to 0.4 for those from 90 to 150, and none under 90 was compared. For a line near 90 cm⁻¹ that pressure softens fast, they were −5.9 and −4.4.", "Polar modes are taken at their transverse frequencies.", "The vibrations are calculated without spin–orbit coupling, which can shift them with such heavy atoms.", "The remaining notes are on the crystal's structure and ground state.", "In our tests on oxides, the gap in r²SCAN with a U missed measured ones by 0.5 eV on average, and was about as often too wide as too narrow.", "With spin–orbit coupling a gap in r²SCAN+U is usually too narrow, so it needn't be nearer the real one than the gap without.", "r²SCAN+U can choose the wrong magnetic order, or give one to a crystal that really has none."], "caution": "The crystal's structure or ground state is in some doubt; see the notes after the results.", "values": {"highest_mode_slope_cm-1_per_GPa": 5.3, "highest_mode_gruneisen_parameter": 0.42, "least_gruneisen_parameter_of_modes_from_50_cm-1": -8.3, "modes": [{"frequency_cm-1": 31, "symmetry": "Au", "allowed_in": "neither Raman nor infrared", "gruneisen_parameter": null, "slope_cm-1_per_GPa": null, "kinetic_energy_and_motion": "Bi 57%, O 22%, Mn 20%"}, {"frequency_cm-1": 41, "symmetry": "B2u", "allowed_in": "infrared", "gruneisen_parameter": null, "slope_cm-1_per_GPa": null, "kinetic_energy_and_motion": "O 90%; turns PO₄ groups"}, {"frequency_cm-1": 58, "symmetry": "Au", "allowed_in": "neither Raman nor infrared", "gruneisen_parameter": -8.3, "slope_cm-1_per_GPa": -5.5, "kinetic_energy_and_motion": "O 63%, Bi 29%; turns PO₄ groups"}, {"frequency_cm-1": 60, "symmetry": "B3u", "allowed_in": "infrared", "gruneisen_parameter": 1.3, "slope_cm-1_per_GPa": 0.9, "kinetic_energy_and_motion": "Bi 72%, Mn 16%"}, {"frequency_cm-1": 67, "symmetry": "B3g", "allowed_in": "Raman", "gruneisen_parameter": -0.4, "slope_cm-1_per_GPa": -0.3, "kinetic_energy_and_motion": "O 47%, Mn 29%"}, {"frequency_cm-1": 72, "symmetry": "B1u", "allowed_in": "infrared", "gruneisen_parameter": 2.1, "slope_cm-1_per_GPa": 1.7, "kinetic_energy_and_motion": "Bi 87%"}, {"frequency_cm-1": 73, "symmetry": "Ag", "allowed_in": "Raman", "gruneisen_parameter": -0.5, "slope_cm-1_per_GPa": -0.4, "kinetic_energy_and_motion": "Mn 38%, Bi 37%, O 16%"}, {"frequency_cm-1": 73, "symmetry": "B1g", "allowed_in": "Raman", "gruneisen_parameter": -1.2, "slope_cm-1_per_GPa": -1.0, "kinetic_energy_and_motion": "O 52%, Mn 30%"}, {"frequency_cm-1": 74, "symmetry": "B2g", "allowed_in": "Raman", "gruneisen_parameter": 0.7, "slope_cm-1_per_GPa": 0.6, "kinetic_energy_and_motion": "Bi 74%, Mn 20%"}, {"frequency_cm-1": 78, "symmetry": "B2u", "allowed_in": "infrared", "gruneisen_parameter": 0.2, "slope_cm-1_per_GPa": 0.2, "kinetic_energy_and_motion": "Bi 40%, O 36%, Mn 16%"}, {"frequency_cm-1": 83, "symmetry": "B3g", "allowed_in": "Raman", "gruneisen_parameter": -0.6, "slope_cm-1_per_GPa": -0.6, "kinetic_energy_and_motion": "O 53%, Mn 40%"}, {"frequency_cm-1": 86, "symmetry": "Ag", "allowed_in": "Raman", "gruneisen_parameter": 3.0, "slope_cm-1_per_GPa": 2.9, "kinetic_energy_and_motion": "Bi 48%, O 31%"}, {"frequency_cm-1": 92, "symmetry": "B1u", "allowed_in": "infrared", "gruneisen_parameter": -0.2, "slope_cm-1_per_GPa": -0.2, "kinetic_energy_and_motion": "O 54%, P 17%, Mn 15%; shifts PO₄ groups"}, {"frequency_cm-1": 102, "symmetry": "B3u", "allowed_in": "infrared", "gruneisen_parameter": 0.9, "slope_cm-1_per_GPa": 1.0, "kinetic_energy_and_motion": "O 41%, Bi 37%"}, {"frequency_cm-1": 106, "symmetry": "B1g", "allowed_in": "Raman", "gruneisen_parameter": -0.4, "slope_cm-1_per_GPa": -0.5, "kinetic_energy_and_motion": "Mn 70%, O 28%"}, {"frequency_cm-1": 111, "symmetry": "B3g", "allowed_in": "Raman", "gruneisen_parameter": 0.5, "slope_cm-1_per_GPa": 0.7, "kinetic_energy_and_motion": "O 63%, Mn 31%"}, {"frequency_cm-1": 112, "symmetry": "B2g", "allowed_in": "Raman", "gruneisen_parameter": 1.7, "slope_cm-1_per_GPa": 2.2, "kinetic_energy_and_motion": "O 65%, Bi 17%"}, {"frequency_cm-1": 118, "symmetry": "Ag", "allowed_in": "Raman", "gruneisen_parameter": 0.3, "slope_cm-1_per_GPa": 0.5, "kinetic_energy_and_motion": "O 49%, Mn 40%"}, {"frequency_cm-1": 118, "symmetry": "B3u", "allowed_in": "infrared", "gruneisen_parameter": 0.5, "slope_cm-1_per_GPa": 0.7, "kinetic_energy_and_motion": "O 55%, Mn 29%"}, {"frequency_cm-1": 120, "symmetry": "B2g", "allowed_in": "Raman", "gruneisen_parameter": 2.1, "slope_cm-1_per_GPa": 2.8, "kinetic_energy_and_motion": "Mn 51%, O 24%"}, {"frequency_cm-1": 121, "symmetry": "B1u", "allowed_in": "infrared", "gruneisen_parameter": 0.8, "slope_cm-1_per_GPa": 1.2, "kinetic_energy_and_motion": "Mn 49%, O 33%"}, {"frequency_cm-1": 129, "symmetry": "B1g", "allowed_in": "Raman", "gruneisen_parameter": 0.2, "slope_cm-1_per_GPa": 0.2, "kinetic_energy_and_motion": "Bi 50%, O 48%"}, {"frequency_cm-1": 132, "symmetry": "B1u", "allowed_in": "infrared", "gruneisen_parameter": 0.3, "slope_cm-1_per_GPa": 0.5, "kinetic_energy_and_motion": "Mn 52%, O 36%"}, {"frequency_cm-1": 133, "symmetry": "Ag", "allowed_in": "Raman", "gruneisen_parameter": 0.6, "slope_cm-1_per_GPa": 0.8, "kinetic_energy_and_motion": "Bi 79%"}, {"frequency_cm-1": 136, "symmetry": "Au", "allowed_in": "neither Raman nor infrared", "gruneisen_parameter": -0.2, "slope_cm-1_per_GPa": -0.4, "kinetic_energy_and_motion": "O 51%, Mn 27%, P 15%"}, {"frequency_cm-1": 136, "symmetry": "B2g", "allowed_in": "Raman", "gruneisen_parameter": 0.4, "slope_cm-1_per_GPa": 0.6, "kinetic_energy_and_motion": "Mn 54%, O 19%, Bi 16%"}, {"frequency_cm-1": 142, "symmetry": "B3g", "allowed_in": "Raman", "gruneisen_parameter": 0.5, "slope_cm-1_per_GPa": 0.8, "kinetic_energy_and_motion": "Bi 74%, O 23%"}, {"frequency_cm-1": 146, "symmetry": "Ag", "allowed_in": "Raman", "gruneisen_parameter": 0.2, "slope_cm-1_per_GPa": 0.4, "kinetic_energy_and_motion": "Mn 62%, O 20%"}, {"frequency_cm-1": 148, "symmetry": "Au", "allowed_in": "neither Raman nor infrared", "gruneisen_parameter": -0.1, "slope_cm-1_per_GPa": -0.1, "kinetic_energy_and_motion": "O 85%, Mn 15%; turns PO₄ groups"}, {"frequency_cm-1": 151, "symmetry": "B2g", "allowed_in": "Raman", "gruneisen_parameter": 0.6, "slope_cm-1_per_GPa": 1.0, "kinetic_energy_and_motion": "Bi 67%, O 18%"}, {"frequency_cm-1": 157, "symmetry": "Ag", "allowed_in": "Raman", "gruneisen_parameter": 0.9, "slope_cm-1_per_GPa": 1.6, "kinetic_energy_and_motion": "Mn 57%, O 31%"}, {"frequency_cm-1": 158, "symmetry": "B2u", "allowed_in": "infrared", "gruneisen_parameter": 0.7, "slope_cm-1_per_GPa": 1.2, "kinetic_energy_and_motion": "O 60%, Mn 39%; turns PO₄ groups"}, {"frequency_cm-1": 159, "symmetry": "B3u", "allowed_in": "infrared", "gruneisen_parameter": 0.6, "slope_cm-1_per_GPa": 1.1, "kinetic_energy_and_motion": "Mn 92%"}, {"frequency_cm-1": 160, "symmetry": "B1g", "allowed_in": "Raman", "gruneisen_parameter": 1.2, "slope_cm-1_per_GPa": 2.2, "kinetic_energy_and_motion": "O 85%; turns PO₄ groups"}, {"frequency_cm-1": 167, "symmetry": "B1g", "allowed_in": "Raman", "gruneisen_parameter": 1.0, "slope_cm-1_per_GPa": 1.9, "kinetic_energy_and_motion": "O 60%, Bi 18%"}, {"frequency_cm-1": 172, "symmetry": "B2g", "allowed_in": "Raman", "gruneisen_parameter": 0.77, "slope_cm-1_per_GPa": 1.5, "kinetic_energy_and_motion": "Mn 81%"}, {"frequency_cm-1": 179, "symmetry": "Au", "allowed_in": "neither Raman nor infrared", "gruneisen_parameter": 1.52, "slope_cm-1_per_GPa": 3.1, "kinetic_energy_and_motion": "O 54%, Mn 35%"}, {"frequency_cm-1": 185, "symmetry": "B2u", "allowed_in": "infrared", "gruneisen_parameter": 1.28, "slope_cm-1_per_GPa": 2.7, "kinetic_energy_and_motion": "Mn 51%, O 41%"}, {"frequency_cm-1": 191, "symmetry": "B1u", "allowed_in": "infrared", "gruneisen_parameter": 0.79, "slope_cm-1_per_GPa": 1.7, "kinetic_energy_and_motion": "Mn 60%, O 22%"}, {"frequency_cm-1": 199, "symmetry": "Au", "allowed_in": "neither Raman nor infrared", "gruneisen_parameter": 1.64, "slope_cm-1_per_GPa": 3.7, "kinetic_energy_and_motion": "Mn 79%, O 21%"}, {"frequency_cm-1": 207, "symmetry": "B3g", "allowed_in": "Raman", "gruneisen_parameter": 1.11, "slope_cm-1_per_GPa": 2.6, "kinetic_energy_and_motion": "O 89%; turns PO₄ groups"}, {"frequency_cm-1": 208, "symmetry": "B3u", "allowed_in": "infrared", "gruneisen_parameter": 0.92, "slope_cm-1_per_GPa": 2.2, "kinetic_energy_and_motion": "Mn 41%, O 30%, Bi 17%"}, {"frequency_cm-1": 212, "symmetry": "B2u", "allowed_in": "infrared", "gruneisen_parameter": 1.24, "slope_cm-1_per_GPa": 3.0, "kinetic_energy_and_motion": "Mn 50%, O 50%"}, {"frequency_cm-1": 218, "symmetry": "B3u", "allowed_in": "infrared", "gruneisen_parameter": 0.76, "slope_cm-1_per_GPa": 1.9, "kinetic_energy_and_motion": "Mn 53%, O 32%"}, {"frequency_cm-1": 230, "symmetry": "B1u", "allowed_in": "infrared", "gruneisen_parameter": 1.13, "slope_cm-1_per_GPa": 3.0, "kinetic_energy_and_motion": "Mn 83%"}, {"frequency_cm-1": 236, "symmetry": "B1g", "allowed_in": "Raman", "gruneisen_parameter": 1.43, "slope_cm-1_per_GPa": 3.9, "kinetic_energy_and_motion": "Mn 68%, O 22%"}, {"frequency_cm-1": 238, "symmetry": "B3g", "allowed_in": "Raman", "gruneisen_parameter": 1.37, "slope_cm-1_per_GPa": 3.7, "kinetic_energy_and_motion": "Mn 67%, O 22%"}, {"frequency_cm-1": 239, "symmetry": "Ag", "allowed_in": "Raman", "gruneisen_parameter": 1.41, "slope_cm-1_per_GPa": 3.9, "kinetic_energy_and_motion": "Mn 47%, O 36%"}, {"frequency_cm-1": 248, "symmetry": "B3u", "allowed_in": "infrared", "gruneisen_parameter": 0.98, "slope_cm-1_per_GPa": 2.8, "kinetic_energy_and_motion": "Mn 88%"}, {"frequency_cm-1": 254, "symmetry": "B1u", "allowed_in": "infrared", "gruneisen_parameter": 1.14, "slope_cm-1_per_GPa": 3.3, "kinetic_energy_and_motion": "Mn 64%, O 28%"}, {"frequency_cm-1": 259, "symmetry": "B2g", "allowed_in": "Raman", "gruneisen_parameter": 1.05, "slope_cm-1_per_GPa": 3.1, "kinetic_energy_and_motion": "Mn 44%, O 36%, P 20%"}, {"frequency_cm-1": 264, "symmetry": "Ag", "allowed_in": "Raman", "gruneisen_parameter": 1.14, "slope_cm-1_per_GPa": 3.4, "kinetic_energy_and_motion": "Mn 80%"}, {"frequency_cm-1": 273, "symmetry": "B2g", "allowed_in": "Raman", "gruneisen_parameter": 0.73, "slope_cm-1_per_GPa": 2.3, "kinetic_energy_and_motion": "Mn 73%, O 16%"}, {"frequency_cm-1": 279, "symmetry": "Au", "allowed_in": "neither Raman nor infrared", "gruneisen_parameter": 1.27, "slope_cm-1_per_GPa": 4.0, "kinetic_energy_and_motion": "O 95%; stretches Bi–O"}, {"frequency_cm-1": 291, "symmetry": "B2u", "allowed_in": "infrared", "gruneisen_parameter": 1.22, "slope_cm-1_per_GPa": 4.0, "kinetic_energy_and_motion": "O 93%; stretches Bi–O"}, {"frequency_cm-1": 292, "symmetry": "B1u", "allowed_in": "infrared", "gruneisen_parameter": 1.62, "slope_cm-1_per_GPa": 5.4, "kinetic_energy_and_motion": "O 54%, Mn 36%; stretches Mn–O"}, {"frequency_cm-1": 294, "symmetry": "Ag", "allowed_in": "Raman", "gruneisen_parameter": 1.54, "slope_cm-1_per_GPa": 5.2, "kinetic_energy_and_motion": "O 56%, Mn 31%; stretches Mn–O"}, {"frequency_cm-1": 301, "symmetry": "B3u", "allowed_in": "infrared", "gruneisen_parameter": 1.46, "slope_cm-1_per_GPa": 5.0, "kinetic_energy_and_motion": "O 57%, Mn 34%; stretches Mn–O"}, {"frequency_cm-1": 308, "symmetry": "B2g", "allowed_in": "Raman", "gruneisen_parameter": 1.11, "slope_cm-1_per_GPa": 3.9, "kinetic_energy_and_motion": "O 53%, Mn 33%; stretches Mn–O"}, {"frequency_cm-1": 319, "symmetry": "B3g", "allowed_in": "Raman", "gruneisen_parameter": 2.62, "slope_cm-1_per_GPa": 9.5, "kinetic_energy_and_motion": "O 82%, Mn 17%; stretches Mn–O"}, {"frequency_cm-1": 321, "symmetry": "B1g", "allowed_in": "Raman", "gruneisen_parameter": 2.54, "slope_cm-1_per_GPa": 9.3, "kinetic_energy_and_motion": "O 83%, Mn 16%; stretches Mn–O"}, {"frequency_cm-1": 333, "symmetry": "B2u", "allowed_in": "infrared", "gruneisen_parameter": 0.63, "slope_cm-1_per_GPa": 2.4, "kinetic_energy_and_motion": "O 96%; stretches Bi–O"}, {"frequency_cm-1": 338, "symmetry": "Au", "allowed_in": "neither Raman nor infrared", "gruneisen_parameter": 0.56, "slope_cm-1_per_GPa": 2.1, "kinetic_energy_and_motion": "O 97%; stretches Bi–O"}, {"frequency_cm-1": 356, "symmetry": "B2u", "allowed_in": "infrared", "gruneisen_parameter": 2.45, "slope_cm-1_per_GPa": 9.9, "kinetic_energy_and_motion": "O 91%; stretches Mn–O"}, {"frequency_cm-1": 359, "symmetry": "Au", "allowed_in": "neither Raman nor infrared", "gruneisen_parameter": 2.49, "slope_cm-1_per_GPa": 10.2, "kinetic_energy_and_motion": "O 88%; stretches Mn–O"}, {"frequency_cm-1": 364, "symmetry": "B2g", "allowed_in": "Raman", "gruneisen_parameter": 0.89, "slope_cm-1_per_GPa": 3.7, "kinetic_energy_and_motion": "O 92%; stretches Bi–O"}, {"frequency_cm-1": 365, "symmetry": "Ag", "allowed_in": "Raman", "gruneisen_parameter": 1.05, "slope_cm-1_per_GPa": 4.3, "kinetic_energy_and_motion": "O 90%; stretches Bi–O and Mn–O"}, {"frequency_cm-1": 380, "symmetry": "B3g", "allowed_in": "Raman", "gruneisen_parameter": 0.34, "slope_cm-1_per_GPa": 1.5, "kinetic_energy_and_motion": "O 100%; stretches Bi–O"}, {"frequency_cm-1": 387, "symmetry": "B1g", "allowed_in": "Raman", "gruneisen_parameter": 0.46, "slope_cm-1_per_GPa": 2.0, "kinetic_energy_and_motion": "O 99%; stretches Bi–O"}, {"frequency_cm-1": 391, "symmetry": "B1u", "allowed_in": "infrared", "gruneisen_parameter": 0.36, "slope_cm-1_per_GPa": 1.6, "kinetic_energy_and_motion": "O 96%; bends PO₄ groups"}, {"frequency_cm-1": 392, "symmetry": "B3u", "allowed_in": "infrared", "gruneisen_parameter": 0.58, "slope_cm-1_per_GPa": 2.6, "kinetic_energy_and_motion": "O 95%; bends PO₄ groups"}, {"frequency_cm-1": 401, "symmetry": "Ag", "allowed_in": "Raman", "gruneisen_parameter": 0.43, "slope_cm-1_per_GPa": 2.0, "kinetic_energy_and_motion": "O 95%; bends PO₄ groups"}, {"frequency_cm-1": 409, "symmetry": "B2g", "allowed_in": "Raman", "gruneisen_parameter": 0.56, "slope_cm-1_per_GPa": 2.6, "kinetic_energy_and_motion": "O 93%; bends PO₄ groups"}, {"frequency_cm-1": 418, "symmetry": "B1u", "allowed_in": "infrared", "gruneisen_parameter": 0.65, "slope_cm-1_per_GPa": 3.1, "kinetic_energy_and_motion": "O 90%; stretches Bi–O"}, {"frequency_cm-1": 421, "symmetry": "B3u", "allowed_in": "infrared", "gruneisen_parameter": 0.57, "slope_cm-1_per_GPa": 2.7, "kinetic_energy_and_motion": "O 86%; stretches Bi–O and Mn–O"}, {"frequency_cm-1": 434, "symmetry": "B1g", "allowed_in": "Raman", "gruneisen_parameter": 0.67, "slope_cm-1_per_GPa": 3.3, "kinetic_energy_and_motion": "O 98%; bends PO₄ groups"}, {"frequency_cm-1": 436, "symmetry": "Au", "allowed_in": "neither Raman nor infrared", "gruneisen_parameter": 0.67, "slope_cm-1_per_GPa": 3.3, "kinetic_energy_and_motion": "O 99%; bends PO₄ groups"}, {"frequency_cm-1": 446, "symmetry": "B2u", "allowed_in": "infrared", "gruneisen_parameter": 0.59, "slope_cm-1_per_GPa": 3.0, "kinetic_energy_and_motion": "O 99%; bends PO₄ groups"}, {"frequency_cm-1": 448, "symmetry": "B3g", "allowed_in": "Raman", "gruneisen_parameter": 0.66, "slope_cm-1_per_GPa": 3.4, "kinetic_energy_and_motion": "O 99%; bends PO₄ groups"}, {"frequency_cm-1": 452, "symmetry": "B3g", "allowed_in": "Raman", "gruneisen_parameter": 0.9, "slope_cm-1_per_GPa": 4.6, "kinetic_energy_and_motion": "O 99%; stretches Bi–O and Mn–O"}, {"frequency_cm-1": 453, "symmetry": "B1g", "allowed_in": "Raman", "gruneisen_parameter": 0.92, "slope_cm-1_per_GPa": 4.8, "kinetic_energy_and_motion": "O 99%; stretches Bi–O and Mn–O"}, {"frequency_cm-1": 480, "symmetry": "B3u", "allowed_in": "infrared", "gruneisen_parameter": 0.74, "slope_cm-1_per_GPa": 4.1, "kinetic_energy_and_motion": "O 87%; stretches Mn–O"}, {"frequency_cm-1": 512, "symmetry": "Ag", "allowed_in": "Raman", "gruneisen_parameter": 0.65, "slope_cm-1_per_GPa": 3.8, "kinetic_energy_and_motion": "O 91%; stretches Bi–O and Mn–O"}, {"frequency_cm-1": 520, "symmetry": "B1u", "allowed_in": "infrared", "gruneisen_parameter": 1.0, "slope_cm-1_per_GPa": 6.0, "kinetic_energy_and_motion": "O 85%; stretches Mn–O"}, {"frequency_cm-1": 530, "symmetry": "B2g", "allowed_in": "Raman", "gruneisen_parameter": 0.9, "slope_cm-1_per_GPa": 5.4, "kinetic_energy_and_motion": "O 94%; stretches Bi–O and Mn–O"}, {"frequency_cm-1": 532, "symmetry": "B2u", "allowed_in": "infrared", "gruneisen_parameter": 0.15, "slope_cm-1_per_GPa": 0.9, "kinetic_energy_and_motion": "O 67%, P 31%; bends PO₄ groups"}, {"frequency_cm-1": 533, "symmetry": "B3g", "allowed_in": "Raman", "gruneisen_parameter": 0.2, "slope_cm-1_per_GPa": 1.2, "kinetic_energy_and_motion": "O 67%, P 31%; bends PO₄ groups"}, {"frequency_cm-1": 537, "symmetry": "Au", "allowed_in": "neither Raman nor infrared", "gruneisen_parameter": 0.13, "slope_cm-1_per_GPa": 0.8, "kinetic_energy_and_motion": "O 69%, P 29%; bends PO₄ groups"}, {"frequency_cm-1": 539, "symmetry": "B1g", "allowed_in": "Raman", "gruneisen_parameter": 0.17, "slope_cm-1_per_GPa": 1.1, "kinetic_energy_and_motion": "O 69%, P 29%; bends PO₄ groups"}, {"frequency_cm-1": 540, "symmetry": "Ag", "allowed_in": "Raman", "gruneisen_parameter": 1.13, "slope_cm-1_per_GPa": 7.0, "kinetic_energy_and_motion": "O 97%; stretches Mn–O"}, {"frequency_cm-1": 540, "symmetry": "B2g", "allowed_in": "Raman", "gruneisen_parameter": 0.93, "slope_cm-1_per_GPa": 5.7, "kinetic_energy_and_motion": "O 95%; stretches Mn–O and Bi–O"}, {"frequency_cm-1": 549, "symmetry": "B3u", "allowed_in": "infrared", "gruneisen_parameter": 0.46, "slope_cm-1_per_GPa": 2.9, "kinetic_energy_and_motion": "O 78%, P 20%; bends PO₄ groups"}, {"frequency_cm-1": 551, "symmetry": "B1u", "allowed_in": "infrared", "gruneisen_parameter": 0.34, "slope_cm-1_per_GPa": 2.1, "kinetic_energy_and_motion": "O 73%, P 25%; bends PO₄ groups"}, {"frequency_cm-1": 558, "symmetry": "Ag", "allowed_in": "Raman", "gruneisen_parameter": 0.39, "slope_cm-1_per_GPa": 2.5, "kinetic_energy_and_motion": "O 77%, P 19%; bends PO₄ groups"}, {"frequency_cm-1": 559, "symmetry": "B2g", "allowed_in": "Raman", "gruneisen_parameter": 0.43, "slope_cm-1_per_GPa": 2.7, "kinetic_energy_and_motion": "O 81%, P 19%; bends PO₄ groups"}, {"frequency_cm-1": 584, "symmetry": "B1u", "allowed_in": "infrared", "gruneisen_parameter": 0.51, "slope_cm-1_per_GPa": 3.4, "kinetic_energy_and_motion": "O 98%; stretches Bi–O"}, {"frequency_cm-1": 585, "symmetry": "B3u", "allowed_in": "infrared", "gruneisen_parameter": 0.54, "slope_cm-1_per_GPa": 3.6, "kinetic_energy_and_motion": "O 94%; stretches Bi–O"}, {"frequency_cm-1": 599, "symmetry": "Ag", "allowed_in": "Raman", "gruneisen_parameter": 0.23, "slope_cm-1_per_GPa": 1.6, "kinetic_energy_and_motion": "O 74%, P 26%; bends PO₄ groups"}, {"frequency_cm-1": 606, "symmetry": "B1u", "allowed_in": "infrared", "gruneisen_parameter": 0.26, "slope_cm-1_per_GPa": 1.8, "kinetic_energy_and_motion": "O 74%, P 25%; bends PO₄ groups"}, {"frequency_cm-1": 608, "symmetry": "B2g", "allowed_in": "Raman", "gruneisen_parameter": 0.27, "slope_cm-1_per_GPa": 1.9, "kinetic_energy_and_motion": "O 78%, P 19%; bends PO₄ groups"}, {"frequency_cm-1": 610, "symmetry": "B3u", "allowed_in": "infrared", "gruneisen_parameter": 0.32, "slope_cm-1_per_GPa": 2.2, "kinetic_energy_and_motion": "O 81%, P 17%; bends PO₄ groups"}, {"frequency_cm-1": 958, "symmetry": "B3u", "allowed_in": "infrared", "gruneisen_parameter": 0.53, "slope_cm-1_per_GPa": 5.8, "kinetic_energy_and_motion": "O 96%; stretches P–O"}, {"frequency_cm-1": 960, "symmetry": "B1u", "allowed_in": "infrared", "gruneisen_parameter": 0.53, "slope_cm-1_per_GPa": 5.8, "kinetic_energy_and_motion": "O 95%; stretches P–O"}, {"frequency_cm-1": 961, "symmetry": "B2u", "allowed_in": "infrared", "gruneisen_parameter": 0.74, "slope_cm-1_per_GPa": 8.1, "kinetic_energy_and_motion": "O 56%, P 44%; stretches P–O antisymmetrically"}, {"frequency_cm-1": 961, "symmetry": "Au", "allowed_in": "neither Raman nor infrared", "gruneisen_parameter": 0.74, "slope_cm-1_per_GPa": 8.1, "kinetic_energy_and_motion": "O 56%, P 44%; stretches P–O antisymmetrically"}, {"frequency_cm-1": 961, "symmetry": "B2g", "allowed_in": "Raman", "gruneisen_parameter": 0.5, "slope_cm-1_per_GPa": 5.5, "kinetic_energy_and_motion": "O 98%; stretches P–O symmetrically"}, {"frequency_cm-1": 962, "symmetry": "Ag", "allowed_in": "Raman", "gruneisen_parameter": 0.51, "slope_cm-1_per_GPa": 5.6, "kinetic_energy_and_motion": "O 97%; stretches P–O symmetrically"}, {"frequency_cm-1": 976, "symmetry": "B1g", "allowed_in": "Raman", "gruneisen_parameter": 0.78, "slope_cm-1_per_GPa": 8.7, "kinetic_energy_and_motion": "O 56%, P 44%; stretches P–O antisymmetrically"}, {"frequency_cm-1": 976, "symmetry": "B3g", "allowed_in": "Raman", "gruneisen_parameter": 0.78, "slope_cm-1_per_GPa": 8.7, "kinetic_energy_and_motion": "O 56%, P 44%; stretches P–O antisymmetrically"}, {"frequency_cm-1": 1005, "symmetry": "B1u", "allowed_in": "infrared", "gruneisen_parameter": 0.18, "slope_cm-1_per_GPa": 2.1, "kinetic_energy_and_motion": "O 62%, P 38%; stretches P–O antisymmetrically"}, {"frequency_cm-1": 1011, "symmetry": "Ag", "allowed_in": "Raman", "gruneisen_parameter": 0.22, "slope_cm-1_per_GPa": 2.5, "kinetic_energy_and_motion": "O 60%, P 40%; stretches P–O antisymmetrically"}, {"frequency_cm-1": 1032, "symmetry": "B3u", "allowed_in": "infrared", "gruneisen_parameter": 0.18, "slope_cm-1_per_GPa": 2.1, "kinetic_energy_and_motion": "O 62%, P 37%; stretches P–O antisymmetrically"}, {"frequency_cm-1": 1054, "symmetry": "B2g", "allowed_in": "Raman", "gruneisen_parameter": 0.15, "slope_cm-1_per_GPa": 1.8, "kinetic_energy_and_motion": "O 59%, P 41%; stretches P–O antisymmetrically"}, {"frequency_cm-1": 1059, "symmetry": "B1u", "allowed_in": "infrared", "gruneisen_parameter": 0.44, "slope_cm-1_per_GPa": 5.3, "kinetic_energy_and_motion": "O 62%, P 38%; stretches P–O antisymmetrically"}, {"frequency_cm-1": 1062, "symmetry": "Ag", "allowed_in": "Raman", "gruneisen_parameter": 0.47, "slope_cm-1_per_GPa": 5.7, "kinetic_energy_and_motion": "O 62%, P 38%; stretches P–O antisymmetrically"}, {"frequency_cm-1": 1085, "symmetry": "B3u", "allowed_in": "infrared", "gruneisen_parameter": 0.37, "slope_cm-1_per_GPa": 4.6, "kinetic_energy_and_motion": "O 60%, P 40%; stretches P–O antisymmetrically"}, {"frequency_cm-1": 1119, "symmetry": "B2g", "allowed_in": "Raman", "gruneisen_parameter": 0.42, "slope_cm-1_per_GPa": 5.3, "kinetic_energy_and_motion": "O 61%, P 39%; stretches P–O antisymmetrically"}], "bulk_modulus_GPa": 88, "percent_change_of_axes_for_1_percent_of_volume": {"a": 0.63, "b": 0.19, "c": 0.19}}, "structure": {"cell": {"a": 12.091, "b": 5.389, "c": 8.109}, "sites": [["Bi", "4c", 0.0947, 0.25, 0.0123], ["Mn", "4c", 0.3982, 0.25, 0.1902], ["Mn", "4c", 0.4017, 0.25, 0.7931], ["P", "4c", 0.1974, 0.25, 0.4685], ["O", "4c", 0.2394, 0.25, 0.2891], ["O", "4c", 0.294, 0.25, 0.5902], ["O", "8d", 0.0057, 0.5027, 0.8341], ["O", "8d", 0.1263, 0.013, 0.492]], "relaxed_in": "r²SCAN+U (U = 1.7 eV on Mn)", "starting_structure": "a calculated one from the Materials Project"}, "ground_state": {"method": "r²SCAN+U", "program": "dft", "energy_above_hull_meV_per_atom": 0, "magnetic_order": "antiferromagnetic"}, "notes_on_the_results": {"notes": ["A separate calculation of its harmonic spectrum, by frozen waves, found no imaginary mode at its own wavevectors.", "The remaining notes are on the crystal's structure and ground state.", "The ground state's band edges weren't searched for again with spin–orbit coupling, so its gap with that may be too wide."]}, "run_times": {"this_property": ["r²SCAN+U relaxation in a fixed cell, 6 runs (40 atoms, 105 k-points, spin-polarised): from 1.8 min (3 steps) to 2.8 min (6 steps) on 16 vCPUs (AMD EPYC), summing to 14 min.", "r²SCAN+U finite-difference Γ-point phonons with their ground state, 3 runs (40 atoms, 36 k-points, spin-polarised): 20 to 21 min each on 16 vCPUs (AMD EPYC), summing to 62 min.", "Together these used 20 vCPU-hours."]}}